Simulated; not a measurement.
{"formula": "C12H18Br2N2O2", "space_group": "P-1", "property": "band gap", "method": {"name": "HSE06, without phonons or spin–orbit coupling, but for the values that name the coupling", "program": "dft", "known_error": ""}, "notes": ["Coordinates of k are in the reciprocal axes of the conventional cell."], "structure": {"cell": {"a": 7.012, "b": 9.943, "c": 11.174, "alpha": 107.37, "beta": 99.19, "gamma": 94.09}, "sites": [["C", "2i", 0.0122, 0.2139, 0.3024], ["C", "2i", 0.0242, 0.0743, 0.3027], ["C", "2i", 0.0465, 0.1863, 0.811], ["C", "2i", 0.0709, 0.0474, 0.8081], ["C", "2i", 0.1018, 0.3255, 0.4074], ["C", "2i", 0.1329, 0.0549, 0.4114], ["C", "2i", 0.1251, 0.2983, 0.9187], ["C", "2i", 0.1864, 0.0283, 0.915], ["C", "2i", 0.2171, 0.1702, 0.5147], ["C", "2i", 0.264, 0.1438, 0.02], ["C", "2i", 0.2728, 0.4238, 0.6275], ["C", "2i", 0.2943, 0.3966, 0.1375], ["H", "2i", 0.0387, 0.7886, 0.2676], ["H", "2i", 0.0685, 0.7608, 0.7777], ["H", "2i", 0.1001, 0.4358, 0.4115], ["H", "2i", 0.11, 0.4081, 0.9265], ["H", "2i", 0.1544, 0.9506, 0.4189], ["H", "2i", 0.165, 0.4314, 0.1746], ["H", "2i", 0.1557, 0.4449, 0.6817], ["H", "2i", 0.2181, 0.9244, 0.9189], ["H", "2i", 0.2988, 0.1608, 0.6022], ["H", "2i", 0.3159, 0.5163, 0.6002], ["H", "2i", 0.3533, 0.136, 0.106], ["H", "2i", 0.3685, 0.4822, 0.1134], ["H", "2i", 0.3914, 0.3626, 0.2056], ["H", "2i", 0.3961, 0.3963, 0.6836], ["H", "2i", 0.3934, 0.7935, 0.2896], ["H", "2i", 0.4104, 0.786, 0.1512], ["H", "2i", 0.4223, 0.8222, 0.6404], ["H", "2i", 0.4953, 0.0265, 0.2691], ["O", "2i", 0.4698, 0.8356, 0.2409], ["O", "2i", 0.4894, 0.8737, 0.727], ["N", "2i", 0.2003, 0.3031, 0.5117], ["N", "2i", 0.2298, 0.2757, 0.021], ["Br", "2i", 0.2572, 0.6652, 0.9471], ["Br", "2i", 0.2658, 0.6928, 0.4272]], "relaxed_in": "r²SCAN+rVV10", "starting_structure": "a measured one from the Crystallography Open Database"}, "values": {"band_gap_eV": 2.68, "gap_type": "indirect, but nearly direct", "valence_top_at": "Γ", "conduction_bottom_at": "zone-boundary point k = (0.5, 0, −0.5)", "least_direct_gap_eV": 2.69, "least_direct_gap_at": "Γ", "band_gap_with_spin_orbit_eV": 2.59}, "ground_state": {"method": "r²SCAN+rVV10", "program": "dft", "energy_above_hull_meV_per_atom": 173, "band_gap_eV": 1.94, "magnetic_order": "none"}, "notes_on_the_results": {"notes": ["The gap with spin–orbit coupling is HSE06's, less the 0.09 eV that the coupling takes from the gap in r²SCAN on this structure."]}, "run_times": {"this_property": ["HSE06 single point with band energies (72 atoms, 12 k-points, bands at 6 k-points): 67 s on 32 vCPUs (Intel Xeon).", "r²SCAN single point, 2 runs (72 atoms): 15 s (18 k-points) and 41 s (60 k-points) on 16 vCPUs (Intel Xeon).", "r²SCAN single point with band energies, 2 runs (72 atoms, 18 k-points): 14 s (bands at 22 k-points) and 45 s (bands at 81 k-points) on 16 vCPUs (Intel Xeon).", "r²SCAN+SOC single point with band energies (72 atoms, 18 k-points, with a search for the band edges over many further k-points): 48 s on 16 vCPUs (Intel Xeon).", "Together these used 79 vCPU-minutes.", "Of these, the runs added for a study of the band edges with spin–orbit coupling (methods run: r²SCAN, r²SCAN+SOC) used 43 vCPU-minutes.", "A calculation may also rest on runs that weren't added for it."]}}